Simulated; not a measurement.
{"series": "Ti(CH3)2*, on the clean faces of conductors", "what_changes": "the face", "about": "These values are gathered from the members' own records, and the series may have further members that aren't given here. A pair of members is compared in the methods that have both. The methods disagree on it if two put it in opposite orders, each by more than any stated margin, and it's otherwise too close to tell if one is within that margin. Signs are counted likewise. A percentage is null where the mean size is within the margin. Agreement between methods doesn't show that they're right.", "quantities": [{"quantity": "the energy of Ti(solid) + 2 CH4(g) → Ti(CH3)2* + H2(g), in eV", "methods_and_checks": ["Plane-wave PAW DFT. rev-vdW-DF2 made the structures and vibrations, from starts that learned potentials proposed, and r²SCAN+rVV10, optB88-vdW and RPBE are single points on those structures. optB88-vdW is close kin to rev-vdW-DF2, so their agreement shows little, and RPBE has no dispersion, so it binds large fragments too weakly. A star marks what is adsorbed. Each fragment is alone in its cell on a clean face, where a film that grows is crowded and rough. Energies are electronic, with no zero-point energy unless they say so. Against 9 binding energies of H, O and small molecules on Ru, Rh and Ir, derived from measurements, the mean absolute error was 0.33 eV (29% of the mean size) in rev-vdW-DF2, 0.49 (43%) in r²SCAN+rVV10, 0.33 (29%) in optB88-vdW and 0.29 (25%) in RPBE. In rev-vdW-DF2, all of them were too strong. RPBE's error is mostly that of NH₃ and two alkanes, which it binds too weakly or not at all. In rev-vdW-DF2, 7 differences between them of over 0.2 eV (0.61 on average) were 25% off, and 100% had the right sign. So rev-vdW-DF2 missed our pass mark (0.2 eV and 25%, with differences under 50% off and 85% right in sign). Trends between faces are barely tested. No measured case had a halogen, a precursor or a large ligand, or was on Mo or a compound. In all 26 whole reactions that were checked against tabulated enthalpies (of metal halides, carbonyls and RuO₄), all four methods put the way from the gaseous precursor to the film too far uphill, by a mean 1.6 to 1.9 eV a molecule (47% to 57% of the mean size). Their spread doesn't show this error, and how it's shared among the steps is unknown."], "members": [{"member": "Al₃Ti(110)", "rev-vdW-DF2": 0.57, "r²SCAN+rVV10": 0.44, "optB88-vdW": 0.53, "RPBE": 1.22}, {"member": "C49-TiSi₂(021)", "note": "It is 0.12 eV higher in rev-vdW-DF2 in the lowest pose found with no bond past the usual limit.", "rev-vdW-DF2": 0.03, "r²SCAN+rVV10": -0.18, "optB88-vdW": 0.07, "RPBE": 0.78}, {"member": "C54-TiSi₂(111)", "rev-vdW-DF2": 0.57, "r²SCAN+rVV10": 0.5, "optB88-vdW": 0.48, "RPBE": 1.18}, {"member": "C54-TiSi₂(131)", "rev-vdW-DF2": -0.79, "r²SCAN+rVV10": -0.96, "optB88-vdW": -0.85, "RPBE": 0.03}, {"member": "TiN(100)", "rev-vdW-DF2": 1.04, "r²SCAN+rVV10": 0.87, "optB88-vdW": 0.9, "RPBE": 2.12}, {"member": "TiSi(210)", "rev-vdW-DF2": 0.41, "r²SCAN+rVV10": 0.37, "optB88-vdW": 0.4, "RPBE": 1.22}, {"member": "Ti₅Si₃(0001)", "note": "It has no spin in r²SCAN+rVV10, which would make the slab a stronger magnet. Its energy includes rev-vdW-DF2's change with spin less the clean slab's, of -0.03 eV. It had the program's warning on its electronic state: unconfirmed state.", "rev-vdW-DF2": -0.38, "r²SCAN+rVV10": -0.47, "optB88-vdW": -0.35, "RPBE": 0.49}], "agreement": {"margin": 0.05, "all methods but RPBE": {"on_each_member's_sign": {"agree": 6, "disagree": 1}, "on_each_pair's_order": {"agree": 20, "disagree": 0, "too_close_to_tell": 1}}, "all methods": {"on_each_member's_sign": {"agree": 4, "disagree": 2, "too_close_to_tell": 1}, "on_each_pair's_order": {"agree": 18, "disagree": 0, "too_close_to_tell": 3}}, "r²SCAN+rVV10 against rev-vdW-DF2": {"on_each_member's_sign": {"agree": 6, "disagree": 0, "too_close_to_tell": 1}, "on_each_pair's_order": {"agree": 20, "disagree": 0, "too_close_to_tell": 1}, "mean_difference": -0.126, "mean_absolute_difference_as_percent_of_the_mean_size": 23.2, "mean_absolute_difference_in_changes_between_members_as_percent_of_their_mean_size": 10.0}, "optB88-vdW against rev-vdW-DF2": {"on_each_member's_sign": {"agree": 6, "disagree": 0, "too_close_to_tell": 1}, "on_each_pair's_order": {"agree": 20, "disagree": 0, "too_close_to_tell": 1}, "mean_difference": -0.0386, "mean_absolute_difference_as_percent_of_the_mean_size": 10.8, "mean_absolute_difference_in_changes_between_members_as_percent_of_their_mean_size": 10.5}, "RPBE against rev-vdW-DF2": {"on_each_member's_sign": {"agree": 4, "disagree": 1, "too_close_to_tell": 2}, "on_each_pair's_order": {"agree": 18, "disagree": 0, "too_close_to_tell": 3}, "mean_difference": 0.799, "mean_absolute_difference_as_percent_of_the_mean_size": 147.5, "mean_absolute_difference_in_changes_between_members_as_percent_of_their_mean_size": 24.2}}}]}